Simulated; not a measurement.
{"formula": "Pt2Si", "space_group": "I4/mmm", "property": "relaxed structure and ground state", "method": {"name": "vdW-DF3-opt2", "program": "VASP 6.6.1", "in_general": "The crystal is relaxed with density functional theory in VASP, a plane-wave PAW code, using vdW-DF3-opt2, a nonlocal van der Waals functional, with spin. DFT starts from a learned potential's guess (PET-MAD or PET-OMat) where that lies near the starting structure, and from the starting structure too where the guess goes far. A few collinear magnetic orders are tried wherever a moment survives, and the relaxation keeps the starting symmetry unless such an order lowers it. All this is at 0 K, for perfectly ordered crystals, without zero-point energy, spin–orbit coupling or a Hubbard U. VASP gives the energies, forces and stresses, and our own optimiser moves the atoms and the cell, with the stress corrected for the finite cutoff."}, "values": {"volume_Å3_per_atom": 15.59, "density_g_per_cm3": 14.85, "formation_energy_eV_per_atom": -0.677, "band_gap_eV": 0.0, "magnetic_order": "none"}, "structure": {"cell": {"a": 3.952, "c": 5.986}, "sites": [["Pt", "4d", 0, 0.5, 0.25], ["Si", "2a", 0, 0, 0]], "relaxed_in": "vdW-DF3-opt2", "starting_structure": "a measured one from the Crystallography Open Database", "before_relaxation": {"space_group": "I4/mmm", "cell": {"a": 3.948, "c": 5.963}, "sites": [["Pt", "4d", 0, 0.5, 0.25], ["Si", "2a", 0, 0, 0]]}}, "measured": ["Measured at an unlisted temperature: a = 3.948 Å and c = 5.963 Å (Zeitschrift für Metallkunde 69, 524, 1978; COD 1539010). The relaxed volume is 0.6% larger."], "notes_on_the_results": {"notes": ["Relaxed Pt₂Si: space group I4/mmm, 3 atoms in the primitive cell, 15.59 Å³ per atom, 14.85 g/cm³", "Neighbours: Pt has 4 Si at 2.48 Å and 6 Pt (4 at 2.79 and 2 at 2.99 Å). Si has 8 Pt at 2.48 Å [cube]. The shortest Si–Si distance is 3.95 Å.", "Formation energy: −0.677 eV per atom, from fcc Pt (space group Fm-3m) and Si (space group Fd-3m).", "Magnetism: no moments. No lower state came from starting with parallel spins.", "Band gap (vdW-DF3-opt2): none, so it is a metal. The density of states at the Fermi level, averaged over about 0.1 eV, is 0.25 per eV per atom."]}, "run_times": {"this_calculation": ["VASP, vdW-DF3-opt2 single point, 3 runs (3 atoms, light settings): from 17 s (8×8×8 k-mesh) to 26 s (5×5×5 k-mesh, spin-polarised) on 16 vCPUs, summing to 68 s.", "The learned potential PET-OMat, finite-difference Hessian to precondition DFT's relaxation, 2 runs (3 atoms): 7 to 10 s each on 4 vCPUs.", "VASP, vdW-DF3-opt2 relaxation, 2 runs (3 atoms): 70 s (432 k-points, 5 steps) and 2.0 min (2,400 k-points, 3 steps) on 16 vCPUs (AMD EPYC).", "VASP, vdW-DF3-opt2 single point with band energies (3 atoms, 10×10×10 k-mesh, bands at 215 k-points): 32 s on 16 vCPUs (AMD EPYC).", "Together these used 79 vCPU-minutes."]}}